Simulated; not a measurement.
{"formula": "Al2Sn(BO3)2F2", "space_group": "I4_1/amd", "property": "point defect", "of": {"defect": "B vacancy"}, "method": {"name": "r²SCAN supercell at one k-point, searched from several starting structures in PBEsol, corrected for its size, and set against HSE06's band edges", "program": "VASP 6.6.1, with our DFT code for the band edges and the permittivity, and pydefect 0.10.1 for the correction"}, "notes": ["Charges from +3 to −3 were calculated, in a supercell of 52 atoms whose images lie 9.8 Å apart. There, at one mean-value k-point, away from Γ, VASP relaxed 30 defect structures with PBEsol, and then, with r²SCAN, the best at each charge that the defect held. A relaxation stops, often at its first step in the second functional, once it is predicted to gain under 4 meV more in the first or 8 meV in the second, and that gain is counted. One that runs out of steps may have up to 50 meV left. The size correction (after Kumagai and Oba) uses a static permittivity of 4.4 to 6.1 by axis.", "At a charge of −1 or above, the vacancy's holes can bond the anions around it in many ways. So further starting structures brought those anions together, or moved one towards the empty site. The most promising new structures, if any, were also relaxed in r²SCAN, and count where it finds them clearly lower. A still lower one isn't ruled out.", "The remaining notes are on the crystal's structure and ground state.", "The gap in r²SCAN is typically 20 to 30% too narrow, by our tests."], "caution": "Some of these results are doubtful; see the notes after them.", "values": {"host_band_gap_eV": 5.33, "stable_charges": null, "transition_levels": [{"charges": "+1/-1", "above_valence_band_eV": null, "below_conduction_band_eV": null}, {"charges": "-1/-2", "above_valence_band_eV": 2.49, "below_conduction_band_eV": 2.84}, {"charges": "-2/-3", "above_valence_band_eV": 3.49, "below_conduction_band_eV": 1.84}], "formation_energy_with_fermi_level_at_valence_band_top_eV": {"+2": 6.59, "+1": 6.14, "0": null, "-1": 8.53, "-2": 11.02, "-3": null}, "formation_energy_with_fermi_level_in_mid_gap_eV": 5.69, "growth_for_these_energies": {"favours_the_defect": "most", "chemical_potentials_from_elements_at_0_K_eV": {"B": -2.42}, "in_equilibrium_with": ["solid AlF₃ from the Materials Project", "solid SnO₂ from the Materials Project", "solid Al₆(BO₃)₅F₃ from the Materials Project"]}, "opposite_growth": {"chemical_potentials_from_elements_at_0_K_eV": {"B": -1.89}, "in_equilibrium_with": ["elemental Sn", "solid AlF₃ from the Materials Project", "solid Al₆(BO₃)₅F₃ from the Materials Project", "solid B₂O₃ from the Materials Project"], "adds_to_formation_energy_eV": 0.53}, "unpaired_electrons": {"+1": 0, "-1": 0, "-2": 1, "-3": 0}}, "structure": {"origin_choice": 2, "cell": {"a": 11.868, "c": 10.301}, "sites": [["Al", "16f", 0.1229, 0, 0], ["Sn", "8e", 0, 0.25, 0.1565], ["B", "16h", 0, 0.0851, 0.7761], ["O", "16h", 0, 0.0138, 0.8801], ["O", "32i", 0.0957, 0.1276, 0.72], ["F", "16g", 0.2294, 0.4794, 0.875]], "relaxed_in": "r²SCAN", "starting_structure": "a measured one from the Crystallography Open Database"}, "ground_state": {"method": "r²SCAN", "program": "our DFT code", "energy_above_hull_meV_per_atom": 0, "magnetic_order": "none"}, "notes_on_the_results": {"notes": ["Aligned by the mean electrostatic potential, HSE06's valence-band top lies 0.44 eV below r²SCAN's, and its conduction-band bottom 0.20 eV above r²SCAN's, whose gap is 4.68 eV with the supercell's settings. These values leave out spin–orbit coupling, which narrows the ground state's gap by 0.02 eV. Unless it is said below, a deep level stays put while those edges move, so its depth changes by that edge's shift.", "A charge between +1 and −1 may be stable too.", "At a charge of −3, one Sn atom nearby moves 1.3 Å towards the site, and then has 3 O at 2.04 to 2.18 Å. At a charge of −2, with one unpaired electron and 82% of the atoms' spin on one Sn and two O, one Sn atom nearby moves 1.2 Å towards the site, and then has 3 O at 2.06 to 2.17 Å. At a charge of −1, one Sn atom nearby moves 1.3 Å towards the site, and then has 3 O at 2.10 to 2.16 Å, while one other Sn atom moves 1.1 Å towards the site. At a charge of +1, one O atom nearby moves 1.6 Å, into the empty site, and then has 2 O at 1.46 Å.", "Where this defect's charge is −1, −2 or −3, an atom has left its site, or a carrier lies some way off, so the defect has no clear centre. The size correction's point charge is then put at whichever of several places, among the defect's parts, makes the correction largest. One point charge describes so extended a defect only roughly, so those energies and their levels are less sure.", "With the Fermi level at the valence-band top, the formation energy is 10.75 eV at a charge of +3. By these runs that charge is never stable, and in a larger cell the defect may not keep it.", "F₂ and O₂ are taken as no richer than at 1000 K and 1 bar, and all else is at 0 K. With the Fermi level near enough to the conduction-band bottom its energy is below zero, so it would form until it had pushed the Fermi level back.", "The size correction reaches 3.2 eV, so the energy at a charge of −2 and −3 is less sure. Only the nearest neighbours are listed, so longer bonds may be left out. HSE06 often makes so wide a gap too narrow, by a few tenths of an eV or, in the widest, by over 2 eV, so levels may lie further from one edge or both than is given, and one just inside the true gap may be missed. The edges' error also passes into the formation energies of charged states, and of those with a shallow or localised carrier.", "Separate calculations, on this crystal or similar ones, suggest that, at a charge of 0, the vacancy may have a lower structure than this search found, in which an atom of another element has left its own site for the empty one. So the values that this is estimated to change most aren't given, and others may be off by some tenths of an eV. The other values and notes are for the structures that were found, which may persist behind a barrier that wasn't calculated.", "At one or more charges, the potentials at the distant atoms, on which the correction for the supercell's size is aligned, disagree among themselves. So that correction is unusually uncertain there, and the values that it's likeliest to spoil aren't given.", "At some charges this defect may be lower with a carrier that traps itself beside it, since such a trap wasn't sought at every charge. So the values that this is likeliest to change aren't given, and the others are for the structures that were found."], "on_the_method": {"known_error": "This sort of defect wasn't checked systematically, but donors' levels deeper than 0.1 eV were 0.4 eV from measured ones on average, and anion vacancies' 0.6 eV; formation energies were 0.5 eV off for Schottky and Frenkel pairs, nearly all in halides, and a like calculation of neutral oxygen vacancies was 0.8 eV off."}}, "run_times": {"this_property": ["Our DFT code, r²SCAN single point (52 atoms, 3×3×3 k-mesh): 24 s on 4 vCPUs (AMD EPYC).", "Our DFT code, HSE06 single point (52 atoms, 2×2×2 k-mesh): 1.7 min on 16 vCPUs (AMD EPYC).", "Our DFT code, r²SCAN single point with band energies (52 atoms, 3×3×3 k-mesh, bands at 4 k-points): 11 s on 16 vCPUs (AMD EPYC).", "Our DFT code, r²SCAN DFPT Γ-point phonons, permittivity and Born charges with their ground state (52 atoms, 3×3×3 k-mesh, further k-points of its own for the field's response): 2.6 min on 16 vCPUs (AMD EPYC).", "pydefect, finite-size charge corrections, 37 runs: 2 to 3 s each on 4 vCPUs, summing to 88 s.", "Its runs, timed or not, include those on the perfect crystal, and any on an element, but not those behind its hull of competing phases."]}}